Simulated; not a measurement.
{"material": "amorphous Hf₀.₈Al₀.₂O₁.₁₆N₀.₅ on 4H-SiC", "family": "amorphous insulators on GaN and silicon carbide", "design": {"channel": "4H-SiC", "host": "Hf", "guest": "Al", "share": 0.2, "nitrogen": 0.3}, "what": "one cell of amorphous Hf₀.₈Al₀.₂O₁.₁₆N₀.₅", "formula": "Al8Hf32N20O46", "method": "Quenched from the melt with the learned potential PET-MAD, which also gave the vibrations, and relaxed with its cell in r²SCAN (our DFT code). The gap with vibrations is from one snapshot, so its difference from the gap at rest is noisy. A gap is at Γ. It passes over one filled level for every 20 anions, and up to as many empty ones that are spread over fewer than ten atoms. The optical permittivity is from r²SCAN in VASP.", "check_against_measurements": {"summary": "Barriers for holes were compared with 18 photoemission values from three groups, mostly of simple oxides on GaN. A change of insulator within one group's values was 0.63 eV off, against 1.03 eV for predicting no change, but among the metal oxides alone it was hardly better than predicting no change. Barriers for electrons failed the same check (1.6 eV off, no better than no change), and oxynitrides, the interface's own dipole and the other properties are unchecked.", "properties": {"barrier for holes": {"bar": "missed, with an error in a change of 0.63 eV, where 0.5 was allowed and predicting no change gives 1.03", "least_change_taken_as_resolved": "0.65 eV"}}, "failed": {"barrier for electrons": "an error in a change of 1.63 eV, against a bar of 0.50 and 1.60 for predicting no change"}}, "known_limit": "Against 12 measured cases on GaN and SiC, ten of this method's conduction edges were within about 0.8 eV, as often high as low. MgO's was about 3 eV too low, and that of an oxide of Al and Ti 1.5 eV too high. So a change in the barrier for electrons between insulators was no better than predicting none.", "caveats": ["By our own rule, a cell is partly crystallised if its cations' strongest Bragg peak is over half a perfect crystal's. Glassy ones have 0.15 to 0.4 of it, and some lie between.", "The hybrid's gaps of these glasses can miss those of real films by about 2 eV either way. Silica's is 9.9 eV against a measured 8.9 (Afanas'ev and Stesmans, 2000), and MgO's barriers on GaN are 2.3 eV for holes and 0.1 for electrons, against a measured 1.2 and 2.8 (Supardan and colleagues, 2019)."], "quench_ps": 13.8, "partly_crystallised": false, "density_g_cm3": 8.345, "optical_permittivity_zz": 4.581, "gap_ev": {"r2scan": 3.278, "hse06": 4.119, "dielectric_dependent_pbe0": 4.613, "dielectric_dependent_pbe0_with_vibrations": 4.443}, "cations": {"Al": {"anions_around": 4.625, "median_bond_angstrom": 1.835}, "Hf": {"anions_around": 5.969, "median_bond_angstrom": 2.125}}, "largest_force_left_ev_angstrom": 0.036, "structure_from_learned_potential": {"lattice_angstrom": [[11.198, 0.0, 0.0], [0.0, 11.198, 0.0], [0.0, 0.0, 11.198]], "sites_fractional": [["O", 0.5241, 0.4371, 0.3051], ["Al", 0.3696, 0.6404, 0.9607], ["Hf", 0.7351, 0.8832, 0.9283], ["Hf", 0.5822, 0.4432, 0.495], ["Hf", 0.7243, 0.6816, 0.1521], ["Hf", 0.9101, 0.4498, 0.1286], ["O", 0.8807, 0.3432, 0.9804], ["O", 0.1702, 0.2866, 0.4058], ["O", 0.4584, 0.9626, 0.5844], ["N", 0.7403, 0.499, 0.1553], ["O", 0.3565, 0.7658, 0.3418], ["O", 0.5483, 0.0892, 0.007], ["Hf", 0.4621, 0.2271, 0.0691], ["Hf", 0.4214, 0.105, 0.3162], ["N", 0.7237, 0.5787, 0.4984], ["Hf", 0.7215, 0.6343, 0.6799], ["Al", 0.2824, 0.8769, 0.8938], ["Hf", 0.4603, 0.8492, 0.1445], ["Al", 0.9972, 0.2483, 0.9097], ["Hf", 0.0318, 0.2249, 0.6511], ["O", 0.5459, 0.5677, 0.6653], ["O", 0.4997, 0.59, 0.8938], ["O", 0.4825, 0.1737, 0.7892], ["N", 0.787, 0.0506, 0.302], ["N", 0.1502, 0.927, 0.9861], ["Hf", 0.2, 0.0777, 0.0857], ["Hf", 0.8766, 0.8987, 0.3509], ["N", 0.7065, 0.326, 0.4242], ["O", 0.7145, 0.7995, 0.7394], ["Hf", 0.9164, 0.5895, 0.4632], ["N", 0.3237, 0.0136, 0.7997], ["O", 0.1076, 0.3634, 0.9319], ["Hf", 0.2662, 0.9592, 0.6361], ["O", 0.0605, 0.6038, 0.8141], ["O", 0.926, 0.3063, 0.7667], ["Hf", 0.419, 0.6067, 0.2657], ["N", 0.566, 0.1901, 0.2216], ["Hf", 0.1322, 0.0943, 0.4194], ["Hf", 0.0365, 0.8103, 0.082], ["N", 0.3853, 0.6933, 0.1104], ["O", 0.5213, 0.3708, 0.0014], ["O", 0.7427, 0.7095, 0.9697], ["N", 0.9227, 0.8505, 0.907], ["Hf", 0.3056, 0.2073, 0.7986], ["Hf", 0.0002, 0.3433, 0.363], ["O", 0.5553, 0.3457, 0.6384], ["N", 0.2816, 0.9827, 0.4214], ["O", 0.2972, 0.4742, 0.2228], ["N", 0.824, 0.7317, 0.3068], ["Hf", 0.2224, 0.3758, 0.0842], ["O", 0.6783, 0.3015, 0.821], ["O", 0.1355, 0.7713, 0.221], ["O", 0.9508, 0.5102, 0.3058], ["N", 0.8661, 0.2842, 0.2322], ["O", 0.7946, 0.0641, 0.0432], ["O", 0.348, 0.0096, 0.169], ["O", 0.9453, 0.9237, 0.1767], ["Hf", 0.9197, 0.121, 0.1658], ["O", 0.6144, 0.9719, 0.8146], ["Hf", 0.9007, 0.6603, 0.8841], ["Hf", 0.6625, 0.0399, 0.1582], ["O", 0.2336, 0.5757, 0.6645], ["O", 0.3261, 0.2467, 0.2103], ["O", 0.2911, 0.7269, 0.8538], ["Hf", 0.6755, 0.348, 0.2469], ["N", 0.3933, 0.519, 0.4632], ["O", 0.5178, 0.9492, 0.3265], ["O", 0.0979, 0.104, 0.2404], ["O", 0.1738, 0.1113, 0.6029], ["O", 0.5203, 0.762, 0.5205], ["O", 0.1732, 0.3152, 0.7121], ["Al", 0.6132, 0.2156, 0.7044], ["Hf", 0.7778, 0.165, 0.454], ["Hf", 0.0996, 0.7074, 0.662], ["Hf", 0.3295, 0.3667, 0.369], ["O", 0.7452, 0.8795, 0.4912], ["N", 0.2886, 0.2086, 0.9834], ["O", 0.0736, 0.6922, 0.4745], ["O", 0.2653, 0.5161, 0.9758], ["N", 0.6417, 0.8699, 0.096], ["N", 0.7801, 0.5327, 0.8114], ["O", 0.2785, 0.7834, 0.5615], ["O", 0.4227, 0.8982, 0.9696], ["N", 0.9616, 0.1843, 0.4807], ["Hf", 0.6326, 0.9394, 0.6328], ["Al", 0.4792, 0.0239, 0.8769], ["Al", 0.0436, 0.9529, 0.8446], ["Hf", 0.1811, 0.8098, 0.3834], ["N", 0.5795, 0.6929, 0.26], ["O", 0.0798, 0.3728, 0.1822], ["O", 0.9794, 0.4334, 0.5202], ["O", 0.959, 0.632, 0.0535], ["N", 0.6915, 0.1092, 0.6071], ["O", 0.0357, 0.1543, 0.0314], ["Hf", 0.1938, 0.4744, 0.8129], ["Al", 0.8092, 0.3782, 0.8428], ["N", 0.1198, 0.8771, 0.7197], ["O", 0.3634, 0.3876, 0.7987], ["Al", 0.426, 0.8766, 0.4454], ["Hf", 0.5337, 0.4352, 0.8295], ["Hf", 0.3913, 0.6342, 0.5959], ["Hf", 0.6667, 0.7298, 0.4123], ["O", 0.028, 0.1124, 0.8049], ["O", 0.4179, 0.2319, 0.4382], ["O", 0.0412, 0.9317, 0.4194], ["O", 0.9128, 0.6721, 0.641]]}, "structure_after_r2scan": {"lattice_angstrom": [[11.271, 0.019, -0.315], [0.019, 11.086, 0.164], [-0.315, 0.164, 11.068]], "sites_fractional": [["O", 0.541, 0.4403, 0.2845], ["Al", 0.3682, 0.6409, 0.9855], ["Hf", 0.7492, 0.896, 0.9288], ["Hf", 0.609, 0.4347, 0.4643], ["Hf", 0.7151, 0.6867, 0.1475], ["Hf", 0.9175, 0.4649, 0.105], ["O", 0.8887, 0.3545, 0.9628], ["O", 0.1507, 0.2897, 0.4126], ["O", 0.4604, 0.9629, 0.5886], ["N", 0.7475, 0.5073, 0.1339], ["O", 0.3486, 0.723, 0.3897], ["O", 0.5375, 0.0916, 0.0045], ["Hf", 0.4541, 0.2154, 0.0878], ["Hf", 0.4223, 0.0828, 0.3327], ["N", 0.7158, 0.5892, 0.5056], ["Hf", 0.6701, 0.6395, 0.6783], ["Al", 0.2781, 0.8707, 0.8895], ["Hf", 0.4616, 0.8464, 0.1463], ["Al", 0.0015, 0.2567, 0.8939], ["Hf", 0.0341, 0.2571, 0.6308], ["O", 0.5097, 0.5732, 0.7139], ["O", 0.5123, 0.5886, 0.9624], ["O", 0.4814, 0.1739, 0.7746], ["N", 0.7977, 0.0529, 0.2863], ["N", 0.1538, 0.9274, 0.9831], ["Hf", 0.1991, 0.0742, 0.0861], ["Hf", 0.8794, 0.8963, 0.3393], ["N", 0.7358, 0.3262, 0.3976], ["O", 0.7317, 0.7978, 0.7353], ["Hf", 0.9098, 0.5892, 0.4722], ["N", 0.3238, 0.0185, 0.8059], ["O", 0.1094, 0.3727, 0.9287], ["Hf", 0.2679, 0.9686, 0.6395], ["O", 0.0665, 0.6083, 0.8131], ["O", 0.9197, 0.3135, 0.7497], ["Hf", 0.4169, 0.5933, 0.274], ["N", 0.5601, 0.1654, 0.2389], ["Hf", 0.123, 0.0911, 0.4204], ["Hf", 0.0343, 0.8065, 0.0672], ["N", 0.3569, 0.7052, 0.1318], ["O", 0.5543, 0.3508, 0.0425], ["O", 0.7627, 0.723, 0.9704], ["N", 0.9286, 0.8666, 0.8919], ["Hf", 0.308, 0.2129, 0.7983], ["Hf", 0.9747, 0.3434, 0.3531], ["O", 0.5807, 0.3568, 0.6152], ["N", 0.2743, 0.9718, 0.4212], ["O", 0.2982, 0.461, 0.2294], ["N", 0.8117, 0.7292, 0.3139], ["Hf", 0.2139, 0.368, 0.092], ["O", 0.6721, 0.3109, 0.8279], ["O", 0.1287, 0.7726, 0.2217], ["O", 0.9377, 0.5152, 0.3098], ["N", 0.8628, 0.2868, 0.2013], ["O", 0.7909, 0.0652, 0.0243], ["O", 0.3552, 0.0059, 0.1694], ["O", 0.9368, 0.9119, 0.1629], ["Hf", 0.9208, 0.1239, 0.1496], ["O", 0.6136, 0.9657, 0.8145], ["Hf", 0.896, 0.6793, 0.8411], ["Hf", 0.6667, 0.0423, 0.1464], ["O", 0.2357, 0.5681, 0.6582], ["O", 0.3128, 0.2326, 0.2214], ["O", 0.2875, 0.7128, 0.8617], ["Hf", 0.6788, 0.3558, 0.2065], ["N", 0.407, 0.4932, 0.4591], ["O", 0.5067, 0.913, 0.3495], ["O", 0.0932, 0.0977, 0.2367], ["O", 0.1796, 0.1252, 0.5995], ["O", 0.5327, 0.7512, 0.5473], ["O", 0.182, 0.331, 0.7145], ["Al", 0.6096, 0.2267, 0.7019], ["Hf", 0.7729, 0.1542, 0.4469], ["Hf", 0.1123, 0.712, 0.6642], ["Hf", 0.3154, 0.3486, 0.3808], ["O", 0.7422, 0.901, 0.4804], ["N", 0.2864, 0.2086, 0.9873], ["O", 0.0747, 0.6843, 0.4759], ["O", 0.2782, 0.5069, 0.9934], ["N", 0.6464, 0.8722, 0.0982], ["N", 0.7663, 0.5435, 0.8024], ["O", 0.2876, 0.7877, 0.5822], ["O", 0.4262, 0.8839, 0.9652], ["N", 0.9549, 0.1754, 0.4751], ["Hf", 0.6375, 0.9463, 0.6316], ["Al", 0.4801, 0.0186, 0.8721], ["Al", 0.0489, 0.9677, 0.8358], ["Hf", 0.1769, 0.802, 0.3848], ["N", 0.5702, 0.6952, 0.2534], ["O", 0.0718, 0.3831, 0.1849], ["O", 0.9754, 0.4232, 0.529], ["O", 0.972, 0.6332, 0.0279], ["N", 0.6899, 0.1171, 0.6094], ["O", 0.0387, 0.1601, 0.0222], ["Hf", 0.2044, 0.4855, 0.8231], ["Al", 0.8069, 0.3865, 0.8248], ["N", 0.1306, 0.883, 0.7248], ["O", 0.3798, 0.3892, 0.8245], ["Al", 0.4141, 0.8571, 0.4719], ["Hf", 0.5426, 0.4467, 0.8711], ["Hf", 0.384, 0.6185, 0.5825], ["Hf", 0.6559, 0.7503, 0.4062], ["O", 0.0404, 0.129, 0.7939], ["O", 0.41, 0.2129, 0.4488], ["O", 0.0391, 0.9256, 0.4227], ["O", 0.9292, 0.6835, 0.6436]]}, "run_times": ["r²SCAN and HSE06 on the channel's crystal in our DFT code (8 atoms): 8 s on 16 vCPUs (Intel Xeon).", "melt, quench and vibrations of the glass with PET-MAD, 6 runs (106 atoms): 945 to 2,847 s each on 4 vCPUs (AMD EPYC, Intel Xeon).", "r²SCAN relaxation of the glass in our DFT code, 6 runs (106 atoms): 215 to 670 s each on 16 vCPUs (AMD EPYC, Intel Xeon).", "levels of the glass in our DFT code, once with HSE06 and twice with dielectric-dependent PBE0, 6 runs (106 atoms): 436 to 1,176 s each on 16 vCPUs (AMD EPYC, Intel Xeon).", "melt and quench of the insulator on the channel with PET-MAD, 10 runs (279 atoms): 593 to 1,929 s each on 16 vCPUs (AMD EPYC, Intel Xeon).", "r²SCAN relaxation of the stack in our DFT code, 10 runs (375 atoms): 245 to 558 s each on 16 vCPUs (AMD EPYC, Intel Xeon)."]}